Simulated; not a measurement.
{"material": "Nb₅Si₃ on GaSb(110)", "family": "metallic compounds on III–V and II–VI semiconductors", "design": {"semiconductor": "GaSb", "face": "(110)", "contact": "Nb5Si3"}, "name": "Nb₅Si₃ on GaSb(110)", "semiconductor": "GaSb", "semiconductor_face": "(110)", "contact": "Nb5Si3", "contact_structure": "relaxed from COD 1528784", "contact_space_group": "I4/mcm", "spin": "none, so any magnetic order is left out", "terminating_element": null, "segregated_element": null, "method": "Periodic cells of alternating semiconductor and contact, each with two interfaces and its own orientation of the contact, which takes the strain. The learned potential PET-MAD chose each cell's endings and arrangement. Our DFT code then relaxed all but the semiconductor's middle in r²SCAN (PAW, 480 eV). A barrier joins r²SCAN's Fermi level to the bulk's HSE06 band edges through the electrostatic potential in that middle, with spin–orbit coupling in the valence edge. It and the interface energy are means of the cell's two interfaces. The interface energy is against the bulk semiconductor and the strained contact, whose strain energy is the learned potential's, at the chemical potentials given, which are in the middle of any range that is left free, and against the pure element for any added atoms. That with no reservoir has each cell at the potentials that favour it least, of those that the two crystals allow. A relaxation has settled once its forces are under 0.12 eV/Å and the next step promises under 0.03 eV, or once they are under 0.35 eV/Å and two steps have gained under 0.03 eV.", "check_against_measurements": {"summary": "This method failed its comparison with measurements on such contacts. Against 47 published barriers of cleanly laid contacts on III–V crystals, nearly all pure metals and two on an antimony-covered face, it was 0.30 eV off (root mean square), and 0.19 eV too low on average. The difference between two contacts on one crystal was 0.22 eV off, which is worse than the 0.17 eV of predicting none, though the difference between two semiconductors under one metal did beat that. These compounds, the ordered alloys and interface energies are unchecked. So these values are this method's, and aren't known to be a real contact's.", "properties": {}}, "notes": ["every interface is clean and at 0 K; the search lets the outer 3 to 4 Å of each crystal mix, which for a reactive metal can take up most or all of the contact, as that may be only 11 Å thick", "the search is short and can miss the lowest arrangement, and the barriers have no image lowering or band bending", "the k-mesh is shifted to leave out the zone's centre, so states at a band's very edge aren't sampled; a negative barrier means that the Fermi level lies in the band, and its size is rough", "VASP supplied the band edges' small steps from the k-mesh to the true extrema, and the spin–orbit shift"], "electron_barrier_eV": 0.34, "hole_barrier_eV": 0.2, "hse06_band_gap_eV": 0.54, "interface_energy_J_per_m2": 1.23, "interface_energy_with_no_reservoir_J_per_m2": 1.58, "values_are": "means over the cells", "cells_without_a_result": 0, "barrier_standard_error_eV": 0.08, "barrier_standard_error_is": "from the 0.14 eV by which such a contact's cells usually scatter", "chemical_potentials_against_the_elements_eV": {"Ga": -0.23, "Sb": -0.23, "Nb": -0.59, "Si": -0.98}, "cells": [{"contact_face": "(110)", "contact_strains_percent": [3.2, -6.9], "area_angstrom2": 53.2, "formula": "Ga25Nb27Sb26Si14", "electron_barrier_eV": 0.4, "hole_barrier_eV": 0.14, "interface_energy_J_per_m2": 1.15, "k_mesh": [4, 4, 1], "largest_force_eV_per_angstrom": 0.099, "relaxation_settled": true, "thickest_mixed_layer_angstrom": 0.6, "contact_atoms": 41, "contact_atoms_over_3.6_angstrom_from_the_semiconductors": 24, "structure_from_the_learned_potential": {"lattice_angstrom": [[4.336, 6.132, 0.0], [-4.336, 6.132, 0.0], [2.727, -2.217, 39.622]], "species": ["Nb", "Si", "Si", "Nb", "Nb", "Nb", "Si", "Nb", "Nb", "Si", "Si", "Nb", "Nb", "Nb", "Nb", "Ga", "Sb", "Nb", "Sb", "Sb", "Ga", "Sb", "Ga", "Sb", "Ga", "Sb", "Ga", "Sb", "Ga", "Sb", "Ga", "Ga", "Sb", "Sb", "Sb", "Ga", "Ga", "Sb", "Sb", "Ga", "Ga", "Sb", "Sb", "Ga", "Ga", "Sb", "Sb", "Ga", "Ga", "Sb", "Sb", "Ga", "Ga", "Sb", "Sb", "Ga", "Ga", "Sb", "Sb", "Ga", "Ga", "Ga", "Ga", "Sb", "Ga", "Sb", "Sb", "Nb", "Nb", "Nb", "Nb", "Si", "Si", "Nb", "Nb", "Si", "Si", "Nb", "Nb", "Nb", "Si", "Nb", "Si", "Nb", "Nb", "Nb", "Nb", "Si", "Si", "Nb", "Nb", "Si"], "cartesian_positions_angstrom": [[-3.982, 6.342, -19.635], [2.91, 4.516, -19.577], [0.61, 4.514, -19.571], [0.337, 8.837, -19.575], [-1.1, 2.652, -19.575], [-1.111, 6.415, -19.56], [-2.507, 4.544, -18.323], [1.746, 6.449, -18.245], [1.752, 2.662, -18.091], [-0.418, 1.232, -17.39], [-0.351, 7.666, -17.224], [-0.528, 10.641, -17.148], [-0.187, 4.705, -17.111], [1.874, 8.947, -16.507], [-2.541, 6.28, -16.448], [1.98, 6.059, -15.594], [0.295, 2.551, -15.281], [-1.274, 8.658, -14.989], [0.214, 10.974, -14.393], [-0.57, 5.85, -14.389], [1.254, 8.079, -14.082], [-2.082, 7.971, -12.124], [-4.133, 6.237, -11.98], [2.192, 7.486, -11.742], [-0.148, 6.204, -11.694], [0.05, 10.771, -9.82], [2.19, 3.137, -9.82], [-0.056, 4.532, -9.691], [2.127, 9.155, -9.696], [-2.157, 7.708, -7.632], [-4.304, 6.134, -7.607], [-0.025, 6.133, -7.576], [2.163, 7.624, -7.551], [0.0, 10.731, -5.42], [0.0, 4.599, -5.42], [-2.168, 9.198, -5.42], [-2.168, 3.066, -5.42], [-2.168, 7.665, -3.252], [2.168, 7.665, -3.252], [0.0, 0.0, -3.252], [0.0, 6.132, -3.252], [0.0, 10.731, -1.084], [0.0, 4.599, -1.084], [-2.168, 9.198, -1.084], [-2.168, 3.066, -1.084], [-2.168, 7.665, 1.084], [2.168, 7.665, 1.084], [-4.336, 6.132, 1.084], [0.0, 6.132, 1.084], [0.0, 10.731, 3.252], [0.0, 4.599, 3.252], [2.168, 3.066, 3.252], [-2.168, 3.066, 3.252], [-2.168, 7.665, 5.42], [2.168, 7.665, 5.42], [-4.336, 6.132, 5.42], [0.0, 6.132, 5.42], [0.005, 4.461, 7.481], [0.014, 10.71, 7.482], [2.109, 9.117, 7.675], [-2.07, 9.094, 7.71], [-0.102, 5.883, 9.65], [3.7, 5.43, 9.897], [2.061, 7.62, 10.025], [-1.497, 9.009, 10.176], [-2.688, 6.44, 10.94], [0.178, 3.666, 11.205], [0.124, 6.715, 12.198], [0.143, 10.151, 12.216], [2.478, 8.428, 12.8], [-2.138, 8.537, 12.844], [2.372, 5.45, 12.978], [-1.97, 5.176, 13.098], [0.203, 0.425, 13.861], [0.221, 4.242, 13.964], [0.172, 8.426, 14.06], [-0.951, 2.306, 15.272], [-1.274, 6.575, 15.29], [-1.25, 10.31, 15.3], [1.636, 6.606, 15.302], [1.348, 2.308, 15.295], [-2.718, 4.12, 15.346], [0.167, 8.416, 16.463], [0.186, 4.062, 16.933], [0.185, 0.536, 16.898], [2.351, 8.418, 17.667], [-1.989, 8.431, 17.672], [-1.991, 5.373, 17.669], [2.348, 5.386, 17.675], [0.174, 10.191, 18.41], [0.172, 6.663, 18.453], [0.197, 2.292, 18.888]]}, "structure_relaxed_in_r2scan": {"lattice_angstrom": [[4.336, 6.132, 0.0], [-4.336, 6.132, 0.0], [2.726, -2.236, 39.614]], "species": ["Nb", "Si", "Si", "Nb", "Nb", "Nb", "Si", "Nb", "Nb", "Si", "Si", "Nb", "Nb", "Nb", "Nb", "Ga", "Sb", "Nb", "Sb", "Sb", "Ga", "Sb", "Ga", "Sb", "Ga", "Sb", "Ga", "Sb", "Ga", "Sb", "Ga", "Ga", "Sb", "Sb", "Sb", "Ga", "Ga", "Sb", "Sb", "Ga", "Ga", "Sb", "Sb", "Ga", "Ga", "Sb", "Sb", "Ga", "Ga", "Sb", "Sb", "Ga", "Ga", "Sb", "Sb", "Ga", "Ga", "Sb", "Sb", "Ga", "Ga", "Ga", "Ga", "Sb", "Ga", "Sb", "Sb", "Nb", "Nb", "Nb", "Nb", "Si", "Si", "Nb", "Nb", "Si", "Si", "Nb", "Nb", "Nb", "Si", "Nb", "Si", "Nb", "Nb", "Nb", "Nb", "Si", "Si", "Nb", "Nb", "Si"], "cartesian_positions_angstrom": [[-3.992, 6.351, -19.632], [2.909, 4.524, -19.568], [0.6, 4.529, -19.563], [0.343, 8.856, -19.59], [-1.09, 2.642, -19.576], [-1.098, 6.456, -19.552], [-2.484, 4.572, -18.302], [1.747, 6.468, -18.247], [1.735, 2.686, -18.062], [-0.41, 1.241, -17.338], [-0.332, 7.704, -17.238], [-0.512, 10.651, -17.163], [-0.166, 4.725, -17.093], [1.879, 8.923, -16.515], [-2.502, 6.335, -16.434], [2.009, 6.064, -15.578], [0.29, 2.594, -15.228], [-1.249, 8.596, -14.994], [0.145, 11.029, -14.422], [-0.544, 5.8, -14.364], [1.227, 8.025, -14.083], [-2.049, 7.946, -12.13], [-4.134, 6.249, -11.975], [2.182, 7.479, -11.752], [-0.142, 6.159, -11.666], [0.042, 10.767, -9.824], [2.189, 3.108, -9.814], [-0.053, 4.499, -9.66], [2.118, 9.142, -9.688], [-2.152, 7.703, -7.63], [-4.304, 6.126, -7.611], [-0.022, 6.12, -7.571], [2.161, 7.622, -7.553], [0.0, 10.731, -5.42], [0.0, 4.599, -5.42], [-2.168, 9.198, -5.42], [-2.168, 3.066, -5.42], [-2.168, 7.665, -3.252], [2.168, 7.665, -3.252], [0.0, 0.0, -3.252], [0.0, 6.132, -3.252], [0.0, 10.731, -1.084], [0.0, 4.599, -1.084], [-2.168, 9.198, -1.084], [-2.168, 3.066, -1.084], [-2.168, 7.665, 1.084], [2.168, 7.665, 1.084], [-4.336, 6.132, 1.084], [0.0, 6.132, 1.084], [0.0, 10.731, 3.252], [0.0, 4.599, 3.252], [2.168, 3.066, 3.252], [-2.168, 3.066, 3.252], [-2.168, 7.665, 5.42], [2.168, 7.665, 5.42], [-4.336, 6.132, 5.42], [0.0, 6.132, 5.42], [-0.002, 4.456, 7.474], [0.002, 10.744, 7.5], [2.092, 9.115, 7.666], [-2.071, 9.093, 7.721], [-0.115, 5.898, 9.616], [3.651, 5.456, 9.931], [2.026, 7.626, 10.002], [-1.549, 9.038, 10.204], [-2.648, 6.45, 10.862], [0.183, 3.667, 11.188], [0.112, 6.646, 12.206], [0.125, 10.179, 12.215], [2.478, 8.399, 12.776], [-2.115, 8.524, 12.836], [2.389, 5.452, 12.938], [-1.987, 5.151, 13.03], [0.214, 0.4, 13.898], [0.231, 4.235, 13.952], [0.182, 8.413, 14.027], [-0.946, 2.295, 15.25], [-1.268, 6.545, 15.274], [-1.258, 10.322, 15.305], [1.647, 6.593, 15.294], [1.364, 2.297, 15.284], [-2.7, 4.104, 15.33], [0.17, 8.403, 16.435], [0.192, 4.061, 16.921], [0.198, 0.533, 16.906], [2.357, 8.415, 17.662], [-1.985, 8.426, 17.664], [-1.988, 5.359, 17.657], [2.352, 5.393, 17.661], [0.172, 10.193, 18.406], [0.169, 6.648, 18.454], [0.208, 2.293, 18.908]]}}, {"contact_face": "(110)", "contact_strains_percent": [2.1, -5.9], "area_angstrom2": 106.4, "formula": "Ga50Nb68Sb48Si40", "electron_barrier_eV": 0.35, "hole_barrier_eV": 0.18, "interface_energy_J_per_m2": 1.43, "k_mesh": [4, 2, 1], "largest_force_eV_per_angstrom": 0.099, "relaxation_settled": true, "thickest_mixed_layer_angstrom": 0.0, "contact_atoms": 108, "contact_atoms_over_3.6_angstrom_from_the_semiconductors": 72, "structure_from_the_learned_potential": {"lattice_angstrom": [[4.336, 6.132, 0.0], [-13.008, 6.132, 0.0], [-3.622, 1.708, 42.097]], "species": ["Nb", "Nb", "Nb", "Nb", "Si", "Si", "Si", "Nb", "Nb", "Si", "Nb", "Nb", "Nb", "Nb", "Nb", "Nb", "Si", "Si", "Nb", "Nb", "Nb", "Nb", "Nb", "Nb", "Nb", "Nb", "Si", "Si", "Si", "Si", "Ga", "Ga", "Sb", "Sb", "Ga", "Sb", "Ga", "Ga", "Sb", "Sb", "Sb", "Ga", "Ga", "Sb", "Ga", "Sb", "Ga", "Ga", "Ga", "Sb", "Sb", "Sb", "Ga", "Sb", "Ga", "Sb", "Sb", "Sb", "Sb", "Ga", "Ga", "Ga", "Ga", "Sb", "Sb", "Sb", "Sb", "Ga", "Ga", "Ga", "Ga", "Sb", "Sb", "Sb", "Sb", "Ga", "Ga", "Ga", "Ga", "Sb", "Sb", "Sb", "Sb", "Ga", "Ga", "Ga", "Ga", "Sb", "Sb", "Sb", "Sb", "Ga", "Ga", "Ga", "Ga", "Sb", "Sb", "Sb", "Sb", "Ga", "Ga", "Ga", "Ga", "Ga", "Sb", "Sb", "Sb", "Ga", "Ga", "Ga", "Sb", "Ga", "Sb", "Ga", "Ga", "Sb", "Sb", "Sb", "Ga", "Sb", "Sb", "Ga", "Sb", "Sb", "Ga", "Ga", "Ga", "Ga", "Si", "Si", "Si", "Si", "Nb", "Nb", "Nb", "Nb", "Nb", "Nb", "Nb", "Nb", "Si", "Si", "Nb", "Nb", "Nb", "Nb", "Nb", "Nb", "Nb", "Nb", "Si", "Si", "Si", "Si", "Nb", "Nb", "Nb", "Nb", "Si", "Si", "Nb", "Nb", "Nb", "Nb", "Nb", "Nb", "Si", "Si", "Nb", "Nb", "Si", "Si", "Si", "Si", "Nb", "Nb", "Nb", "Nb", "Nb", "Nb", "Nb", "Nb", "Si", "Si", "Si", "Si", "Nb", "Nb", "Nb", "Nb", "Si", "Si", "Nb", "Nb", "Nb", "Nb", "Nb", "Nb", "Si", "Si", "Nb", "Nb", "Si", "Si", "Si", "Si"], "cartesian_positions_angstrom": [[-3.4, 7.578, -17.202], [-4.45, 2.374, -17.201], [3.109, 4.513, -17.164], [-10.971, 5.442, -17.161], [-5.025, 9.568, -16.414], [-3.919, 4.969, -16.406], [1.482, 6.507, -16.388], [-1.232, 5.717, -16.394], [-6.616, 4.236, -16.387], [-10.429, 8.047, -16.366], [-7.734, 8.792, -16.361], [-0.132, 1.17, -16.337], [-8.798, 5.996, -15.54], [0.924, 3.923, -15.524], [-5.549, 6.972, -15.533], [-2.288, 2.972, -15.509], [-1.755, 8.047, -15.296], [-8.274, 11.11, -15.212], [-3.657, 9.243, -14.201], [-3.034, 6.16, -14.18], [-4.752, 3.767, -14.153], [2.797, 6.17, -14.144], [0.099, 6.838, -14.126], [-11.273, 6.877, -14.113], [-6.362, 9.923, -14.124], [-9.559, 9.217, -14.084], [-7.548, 7.578, -13.968], [-1.054, 4.613, -13.894], [-6.765, 5.293, -13.83], [-0.265, 2.287, -13.818], [1.314, 4.525, -12.677], [-9.167, 5.379, -12.605], [-5.157, 7.735, -12.478], [-2.604, 2.199, -12.442], [-8.357, 11.358, -12.426], [-1.813, 8.062, -12.235], [-4.402, 5.237, -11.982], [-7.821, 8.86, -11.802], [-10.354, 7.832, -11.636], [0.076, 4.626, -10.031], [-8.703, 4.553, -9.938], [-2.119, 3.132, -9.828], [-2.215, 9.102, -9.771], [-8.652, 10.96, -9.66], [-6.613, 9.253, -9.666], [-4.381, 4.509, -9.521], [2.236, 3.223, -9.488], [0.028, 6.073, -7.695], [-8.662, 6.036, -7.678], [-2.18, 1.568, -7.646], [-2.154, 7.617, -7.591], [-6.55, 7.65, -7.585], [-4.356, 6.2, -7.505], [-10.773, 7.646, -7.505], [0.007, 0.132, -7.481], [-8.672, 4.599, -5.42], [-4.336, 4.599, -5.42], [-8.672, 10.731, -5.42], [0.0, 4.599, -5.42], [-6.504, 9.198, -5.42], [-6.504, 3.066, -5.42], [-10.84, 9.198, -5.42], [-2.168, 3.066, -5.42], [-6.504, 7.665, -3.252], [-2.168, 7.665, -3.252], [-10.84, 7.665, -3.252], [-2.168, 1.533, -3.252], [-8.672, 6.132, -3.252], [-4.336, 6.132, -3.252], [0.0, 0.0, -3.252], [0.0, 6.132, -3.252], [-8.672, 4.599, -1.084], [-4.336, 4.599, -1.084], [-8.672, 10.731, -1.084], [0.0, 4.599, -1.084], [-6.504, 9.198, -1.084], [-6.504, 3.066, -1.084], [-10.84, 9.198, -1.084], [-2.168, 3.066, -1.084], [-6.504, 7.665, 1.084], [-2.168, 7.665, 1.084], [-10.84, 7.665, 1.084], [-2.168, 1.533, 1.084], [-8.672, 6.132, 1.084], [-4.336, 6.132, 1.084], [-13.008, 6.132, 1.084], [0.0, 6.132, 1.084], [-8.672, 4.599, 3.252], [-4.336, 4.599, 3.252], [-8.672, 10.731, 3.252], [0.0, 4.599, 3.252], [-6.504, 9.198, 3.252], [-6.504, 3.066, 3.252], [2.168, 3.066, 3.252], [-2.168, 3.066, 3.252], [-6.504, 7.665, 5.42], [-2.168, 7.665, 5.42], [-10.84, 7.665, 5.42], [-2.168, 1.533, 5.42], [-8.672, 6.132, 5.42], [-4.336, 6.132, 5.42], [-13.008, 6.132, 5.42], [0.0, 6.132, 5.42], [-6.526, 3.152, 7.463], [-8.67, 10.661, 7.482], [-8.701, 4.591, 7.561], [-4.325, 4.56, 7.569], [2.123, 3.1, 7.579], [-6.507, 9.156, 7.615], [-2.119, 3.05, 7.683], [-0.012, 4.681, 7.754], [-12.959, 6.161, 9.493], [-2.241, 7.678, 9.504], [-4.388, 6.142, 9.671], [-8.536, 6.133, 9.682], [-10.747, 7.596, 9.684], [-6.479, 7.757, 9.875], [-2.135, 1.46, 9.922], [-0.105, 6.174, 10.116], [1.712, 4.237, 11.552], [-8.058, 10.976, 11.722], [-2.754, 8.512, 11.897], [-4.26, 5.136, 12.146], [-7.95, 4.962, 12.174], [-10.76, 7.885, 12.435], [-1.292, 1.889, 12.484], [-7.367, 8.457, 12.491], [-0.846, 5.737, 12.566], [-5.83, 10.897, 13.726], [-3.602, 1.766, 13.733], [-5.024, 8.554, 13.765], [1.545, 5.626, 13.815], [0.291, 3.31, 13.997], [-9.479, 10.064, 14.017], [-6.221, 6.299, 14.053], [-2.384, 4.015, 14.052], [-5.626, 3.274, 14.054], [-12.181, 6.313, 14.095], [-3.018, 7.058, 14.097], [-8.882, 7.01, 14.124], [-10.835, 8.219, 15.142], [-4.308, 5.15, 15.199], [-8.103, 4.091, 15.434], [-0.487, 6.229, 15.434], [-1.595, 1.075, 15.442], [-7.0, 9.247, 15.451], [1.675, 4.417, 16.258], [-3.765, 2.834, 16.269], [-10.287, 5.887, 16.268], [-4.833, 7.472, 16.29], [-1.041, 3.644, 16.297], [-2.124, 8.222, 16.315], [-8.649, 11.265, 16.313], [-7.546, 6.673, 16.332], [-9.179, 8.673, 17.083], [0.558, 1.635, 17.096], [-2.656, 5.624, 17.103], [-5.945, 4.678, 17.108], [1.126, 6.692, 17.419], [-5.38, 9.752, 17.416], [-6.671, 7.792, 18.654], [-0.165, 4.733, 18.65], [-3.409, 8.649, 18.647], [3.094, 5.583, 18.641], [-0.85, 7.791, 18.647], [-7.358, 10.852, 18.641], [-4.591, 6.325, 18.651], [1.91, 3.265, 18.639], [-1.926, 2.515, 18.652], [-8.442, 5.575, 18.659], [-4.001, 3.976, 18.647], [-10.518, 7.042, 18.639], [-5.385, 9.749, 19.85], [1.124, 6.688, 19.856], [-2.674, 5.621, 20.219], [-9.185, 8.687, 20.209], [-5.915, 4.682, 20.222], [0.581, 1.622, 20.216], [-4.84, 7.449, 21.002], [1.66, 4.388, 21.005], [-10.265, 5.92, 21.0], [-3.753, 2.851, 21.011], [-2.128, 8.217, 21.006], [-8.638, 11.285, 20.999], [-7.551, 6.684, 21.002], [-1.044, 3.622, 21.013], [-7.007, 9.283, 21.786], [-0.5, 6.219, 21.801], [-8.097, 4.086, 21.786], [-1.594, 1.023, 21.802], [-4.293, 5.149, 22.16], [-10.804, 8.221, 22.154], [-12.09, 6.262, 23.348], [-5.585, 3.192, 23.359], [-8.829, 7.115, 23.359], [-2.323, 4.046, 23.377], [-6.271, 6.252, 23.356], [0.231, 3.19, 23.376], [-10.011, 4.793, 23.354], [-3.508, 1.729, 23.38], [-3.013, 7.106, 23.359], [-9.521, 10.177, 23.354], [-5.089, 8.576, 23.353], [1.412, 5.511, 23.373], [-10.801, 8.219, 24.588], [-4.303, 5.145, 24.594]]}, "structure_relaxed_in_r2scan": {"lattice_angstrom": [[4.336, 6.132, 0.0], [-13.008, 6.132, 0.0], [-3.627, 1.719, 42.086]], "species": ["Nb", "Nb", "Nb", "Nb", "Si", "Si", "Si", "Nb", "Nb", "Si", "Nb", "Nb", "Nb", "Nb", "Nb", "Nb", "Si", "Si", "Nb", "Nb", "Nb", "Nb", "Nb", "Nb", "Nb", "Nb", "Si", "Si", "Si", "Si", "Ga", "Ga", "Sb", "Sb", "Ga", "Sb", "Ga", "Ga", "Sb", "Sb", "Sb", "Ga", "Ga", "Sb", "Ga", "Sb", "Ga", "Ga", "Ga", "Sb", "Sb", "Sb", "Ga", "Sb", "Ga", "Sb", "Sb", "Sb", "Sb", "Ga", "Ga", "Ga", "Ga", "Sb", "Sb", "Sb", "Sb", "Ga", "Ga", "Ga", "Ga", "Sb", "Sb", "Sb", "Sb", "Ga", "Ga", "Ga", "Ga", "Sb", "Sb", "Sb", "Sb", "Ga", "Ga", "Ga", "Ga", "Sb", "Sb", "Sb", "Sb", "Ga", "Ga", "Ga", "Ga", "Sb", "Sb", "Sb", "Sb", "Ga", "Ga", "Ga", "Ga", "Ga", "Sb", "Sb", "Sb", "Ga", "Ga", "Ga", "Sb", "Ga", "Sb", "Ga", "Ga", "Sb", "Sb", "Sb", "Ga", "Sb", "Sb", "Ga", "Sb", "Sb", "Ga", "Ga", "Ga", "Ga", "Si", "Si", "Si", "Si", "Nb", "Nb", "Nb", "Nb", "Nb", "Nb", "Nb", "Nb", "Si", "Si", "Nb", "Nb", "Nb", "Nb", "Nb", "Nb", "Nb", "Nb", "Si", "Si", "Si", "Si", "Nb", "Nb", "Nb", "Nb", "Si", "Si", "Nb", "Nb", "Nb", "Nb", "Nb", "Nb", "Si", "Si", "Nb", "Nb", "Si", "Si", "Si", "Si", "Nb", "Nb", "Nb", "Nb", "Nb", "Nb", "Nb", "Nb", "Si", "Si", "Si", "Si", "Nb", "Nb", "Nb", "Nb", "Si", "Si", "Nb", "Nb", "Nb", "Nb", "Nb", "Nb", "Si", "Si", "Nb", "Nb", "Si", "Si", "Si", "Si"], "cartesian_positions_angstrom": [[-3.379, 7.574, -17.188], [-4.448, 2.352, -17.187], [3.124, 4.503, -17.163], [-10.97, 5.423, -17.153], [-5.013, 9.561, -16.398], [-3.918, 4.961, -16.376], [1.485, 6.484, -16.372], [-1.219, 5.707, -16.363], [-6.615, 4.221, -16.354], [-10.42, 8.037, -16.336], [-7.717, 8.787, -16.335], [-0.129, 1.142, -16.316], [-8.771, 5.996, -15.552], [0.918, 3.898, -15.545], [-5.561, 6.963, -15.527], [-2.268, 2.948, -15.521], [-1.744, 8.027, -15.269], [-8.264, 11.107, -15.208], [-3.646, 9.228, -14.197], [-3.022, 6.136, -14.148], [-4.751, 3.753, -14.134], [2.795, 6.106, -14.142], [0.108, 6.816, -14.096], [-11.252, 6.853, -14.085], [-6.356, 9.936, -14.126], [-9.516, 9.211, -14.052], [-7.538, 7.564, -13.931], [-1.051, 4.57, -13.863], [-6.759, 5.277, -13.765], [-0.257, 2.263, -13.804], [1.308, 4.472, -12.675], [-9.167, 5.347, -12.6], [-5.137, 7.71, -12.507], [-2.565, 2.21, -12.454], [-8.284, 11.304, -12.415], [-1.805, 8.077, -12.246], [-4.441, 5.191, -11.973], [-7.8, 8.817, -11.781], [-10.365, 7.84, -11.623], [0.09, 4.655, -10.036], [-8.725, 4.566, -9.955], [-2.108, 3.17, -9.8], [-2.233, 9.096, -9.776], [-8.695, 11.017, -9.682], [-6.665, 9.299, -9.642], [-4.4, 4.503, -9.508], [2.233, 3.245, -9.47], [0.01, 6.079, -7.69], [-8.668, 6.041, -7.677], [-2.193, 1.571, -7.637], [-2.167, 7.626, -7.586], [-6.557, 7.657, -7.583], [-4.365, 6.201, -7.503], [-10.779, 7.651, -7.509], [-0.004, 0.14, -7.471], [-8.672, 4.599, -5.42], [-4.336, 4.599, -5.42], [-8.672, 10.731, -5.42], [0.0, 4.599, -5.42], [-6.504, 9.198, -5.42], [-6.504, 3.066, -5.42], [-10.84, 9.198, -5.42], [-2.168, 3.066, -5.42], [-6.504, 7.665, -3.252], [-2.168, 7.665, -3.252], [-10.84, 7.665, -3.252], [-2.168, 1.533, -3.252], [-8.672, 6.132, -3.252], [-4.336, 6.132, -3.252], [0.0, 0.0, -3.252], [0.0, 6.132, -3.252], [-8.672, 4.599, -1.084], [-4.336, 4.599, -1.084], [-8.672, 10.731, -1.084], [0.0, 4.599, -1.084], [-6.504, 9.198, -1.084], [-6.504, 3.066, -1.084], [-10.84, 9.198, -1.084], [-2.168, 3.066, -1.084], [-6.504, 7.665, 1.084], [-2.168, 7.665, 1.084], [-10.84, 7.665, 1.084], [-2.168, 1.533, 1.084], [-8.672, 6.132, 1.084], [-4.336, 6.132, 1.084], [-13.008, 6.132, 1.084], [0.0, 6.132, 1.084], [-8.672, 4.599, 3.252], [-4.336, 4.599, 3.252], [-8.672, 10.731, 3.252], [0.0, 4.599, 3.252], [-6.504, 9.198, 3.252], [-6.504, 3.066, 3.252], [2.168, 3.066, 3.252], [-2.168, 3.066, 3.252], [-6.504, 7.665, 5.42], [-2.168, 7.665, 5.42], [-10.84, 7.665, 5.42], [-2.168, 1.533, 5.42], [-8.672, 6.132, 5.42], [-4.336, 6.132, 5.42], [-13.008, 6.132, 5.42], [0.0, 6.132, 5.42], [-6.531, 3.154, 7.456], [-8.677, 10.651, 7.467], [-8.702, 4.59, 7.544], [-4.324, 4.556, 7.564], [2.111, 3.109, 7.576], [-6.508, 9.158, 7.612], [-2.106, 3.058, 7.683], [-0.016, 4.712, 7.762], [-13.007, 6.146, 9.478], [-2.298, 7.706, 9.503], [-4.406, 6.12, 9.67], [-8.55, 6.144, 9.656], [-10.778, 7.579, 9.657], [-6.484, 7.758, 9.87], [-2.137, 1.498, 9.942], [-0.132, 6.253, 10.099], [1.743, 4.214, 11.572], [-7.993, 10.996, 11.697], [-2.804, 8.571, 11.889], [-4.262, 5.172, 12.168], [-7.986, 5.006, 12.14], [-10.746, 7.873, 12.372], [-1.287, 1.869, 12.517], [-7.375, 8.496, 12.463], [-0.791, 5.677, 12.512], [-5.778, 10.884, 13.745], [-3.607, 1.738, 13.722], [-5.035, 8.558, 13.748], [1.573, 5.61, 13.812], [0.304, 3.286, 13.998], [-9.464, 10.034, 13.971], [-6.215, 6.286, 14.056], [-2.367, 4.015, 14.041], [-5.638, 3.264, 14.038], [-12.133, 6.285, 14.066], [-3.028, 7.073, 14.079], [-8.869, 7.042, 14.123], [-10.825, 8.207, 15.136], [-4.3, 5.138, 15.17], [-8.108, 4.076, 15.474], [-0.469, 6.2, 15.442], [-1.622, 1.066, 15.484], [-6.977, 9.258, 15.486], [1.686, 4.399, 16.24], [-3.763, 2.83, 16.262], [-10.271, 5.891, 16.269], [-4.839, 7.454, 16.277], [-1.032, 3.623, 16.296], [-2.123, 8.211, 16.301], [-8.637, 11.266, 16.289], [-7.538, 6.673, 16.323], [-9.184, 8.668, 17.082], [0.58, 1.634, 17.088], [-2.665, 5.607, 17.089], [-5.928, 4.676, 17.107], [1.119, 6.679, 17.416], [-5.379, 9.741, 17.413], [-6.666, 7.796, 18.649], [-0.148, 4.73, 18.637], [-3.418, 8.636, 18.642], [3.093, 5.582, 18.636], [-0.842, 7.787, 18.644], [-7.346, 10.854, 18.638], [-4.598, 6.321, 18.644], [1.91, 3.266, 18.635], [-1.933, 2.506, 18.636], [-8.437, 5.559, 18.643], [-3.994, 3.967, 18.644], [-10.506, 7.037, 18.637], [-5.383, 9.747, 19.853], [1.126, 6.682, 19.855], [-2.684, 5.605, 20.223], [-9.191, 8.668, 20.213], [-5.903, 4.691, 20.225], [0.593, 1.631, 20.219], [-4.84, 7.444, 21.004], [1.665, 4.384, 21.006], [-10.26, 5.916, 21.0], [-3.752, 2.846, 21.009], [-2.127, 8.215, 21.01], [-8.635, 11.28, 21.004], [-7.55, 6.681, 21.001], [-1.044, 3.618, 21.007], [-6.992, 9.291, 21.79], [-0.486, 6.226, 21.798], [-8.104, 4.075, 21.785], [-1.601, 1.006, 21.794], [-4.291, 5.144, 22.161], [-10.803, 8.217, 22.155], [-12.074, 6.268, 23.364], [-5.573, 3.19, 23.375], [-8.833, 7.109, 23.366], [-2.329, 4.036, 23.387], [-6.261, 6.252, 23.364], [0.239, 3.19, 23.384], [-10.012, 4.797, 23.361], [-3.509, 1.729, 23.38], [-3.017, 7.095, 23.375], [-9.526, 10.172, 23.365], [-5.079, 8.568, 23.359], [1.421, 5.506, 23.375], [-10.794, 8.221, 24.595], [-4.302, 5.137, 24.6]]}}, {"contact_face": "(001)", "contact_strains_percent": [-1.2, -6.9], "area_angstrom2": 79.8, "formula": "Ga42Nb56Sb40Si28", "electron_barrier_eV": 0.27, "hole_barrier_eV": 0.27, "interface_energy_J_per_m2": 1.12, "k_mesh": [4, 2, 1], "largest_force_eV_per_angstrom": 0.085, "relaxation_settled": true, "thickest_mixed_layer_angstrom": 0.0, "contact_atoms": 84, "contact_atoms_over_3.6_angstrom_from_the_semiconductors": 62, "structure_from_the_learned_potential": {"lattice_angstrom": [[0.0, 6.132, 0.0], [-13.008, 0.0, 0.0], [1.289, 2.794, 45.453]], "species": ["Nb", "Nb", "Nb", "Nb", "Nb", "Nb", "Nb", "Nb", "Si", "Si", "Si", "Si", "Nb", "Nb", "Nb", "Nb", "Nb", "Nb", "Nb", "Nb", "Ga", "Ga", "Sb", "Ga", "Ga", "Ga", "Sb", "Sb", "Sb", "Ga", "Ga", "Sb", "Sb", "Ga", "Ga", "Sb", "Sb", "Sb", "Ga", "Ga", "Sb", "Ga", "Ga", "Sb", "Ga", "Sb", "Sb", "Sb", "Sb", "Ga", "Ga", "Ga", "Sb", "Sb", "Sb", "Ga", "Ga", "Ga", "Sb", "Sb", "Sb", "Ga", "Ga", "Ga", "Sb", "Sb", "Sb", "Ga", "Ga", "Ga", "Sb", "Sb", "Sb", "Ga", "Ga", "Ga", "Sb", "Sb", "Sb", "Ga", "Ga", "Ga", "Ga", "Sb", "Ga", "Sb", "Sb", "Ga", "Ga", "Sb", "Ga", "Sb", "Ga", "Sb", "Sb", "Sb", "Ga", "Ga", "Sb", "Sb", "Ga", "Ga", "Nb", "Nb", "Nb", "Nb", "Nb", "Nb", "Nb", "Nb", "Si", "Si", "Si", "Si", "Nb", "Nb", "Nb", "Nb", "Nb", "Nb", "Nb", "Nb", "Nb", "Nb", "Nb", "Nb", "Si", "Si", "Si", "Si", "Si", "Si", "Si", "Si", "Nb", "Nb", "Nb", "Nb", "Nb", "Nb", "Nb", "Nb", "Si", "Si", "Si", "Si", "Nb", "Nb", "Nb", "Nb", "Nb", "Nb", "Nb", "Nb", "Nb", "Nb", "Nb", "Nb", "Si", "Si", "Si", "Si", "Si", "Si", "Si", "Si"], "cartesian_positions_angstrom": [[-7.02, 2.947, -18.873], [-4.867, 0.906, -18.864], [-11.366, 0.922, -18.863], [-8.098, 6.001, -18.864], [-10.266, 3.975, -18.859], [-0.516, 2.959, -18.855], [-1.623, 6.03, -18.852], [-3.779, 3.981, -18.854], [-12.467, 5.026, -17.691], [-9.219, 1.888, -17.65], [-2.669, 1.969, -17.639], [-5.93, 4.977, -17.582], [-3.701, 5.968, -16.479], [-8.108, 3.962, -16.439], [-11.384, 3.013, -16.421], [-7.029, 0.94, -16.418], [-0.465, 0.956, -16.391], [-4.847, 2.877, -16.359], [-10.313, 5.916, -16.348], [-1.611, 4.053, -16.322], [-9.264, 2.014, -15.035], [-2.52, 1.831, -14.848], [-12.546, 4.92, -14.478], [-5.141, 0.763, -14.459], [-11.766, 1.491, -14.334], [-6.697, 3.002, -14.29], [-8.216, 5.608, -14.26], [-3.7, 4.32, -14.147], [-2.075, 1.443, -12.093], [-4.292, 6.142, -11.999], [-12.975, 5.936, -11.957], [-6.477, 1.761, -11.849], [-10.899, 1.486, -11.796], [-8.614, 0.192, -11.754], [-2.202, 2.982, -9.878], [-4.306, 4.645, -9.793], [-8.666, 4.609, -9.747], [-0.062, 4.535, -9.741], [-10.876, 3.117, -9.711], [-6.457, 3.171, -9.641], [-2.174, 1.554, -7.62], [-0.025, 6.129, -7.599], [-4.305, 6.136, -7.587], [-10.846, 1.523, -7.588], [-8.674, 6.142, -7.577], [-6.49, 1.523, -7.577], [0.0, 4.599, -5.42], [-8.672, 4.599, -5.42], [-4.336, 4.599, -5.42], [-10.84, 3.066, -5.42], [-6.504, 3.066, -5.42], [-2.168, 3.066, -5.42], [-10.84, 1.533, -3.252], [-6.504, 1.533, -3.252], [-2.168, 1.533, -3.252], [-8.672, 0.0, -3.252], [-4.336, 0.0, -3.252], [0.0, 0.0, -3.252], [-8.672, 4.599, -1.084], [-4.336, 4.599, -1.084], [0.0, 4.599, -1.084], [-6.504, 3.066, -1.084], [-2.168, 3.066, -1.084], [-10.84, 3.066, -1.084], [-6.504, 1.533, 1.084], [-2.168, 1.533, 1.084], [-10.84, 1.533, 1.084], [-4.336, 0.0, 1.084], [0.0, 0.0, 1.084], [-8.672, 0.0, 1.084], [-4.336, 4.599, 3.252], [0.0, 4.599, 3.252], [-8.672, 4.599, 3.252], [-2.168, 3.066, 3.252], [-10.84, 3.066, 3.252], [-6.504, 3.066, 3.252], [-2.168, 1.533, 5.42], [-10.84, 1.533, 5.42], [-6.504, 1.533, 5.42], [0.0, 0.0, 5.42], [-8.672, 0.0, 5.42], [-4.336, 0.0, 5.42], [-2.178, 3.252, 7.418], [-8.71, 4.509, 7.558], [-6.536, 3.067, 7.582], [-4.374, 4.634, 7.582], [-12.969, 4.625, 7.637], [-10.833, 2.95, 7.702], [-0.034, 0.324, 9.584], [-2.204, 1.872, 9.604], [-4.23, 0.166, 9.63], [-6.547, 1.4, 9.671], [-8.588, 5.8, 9.833], [-10.657, 1.389, 9.939], [-11.966, 3.946, 12.057], [-3.874, 5.38, 12.113], [-2.169, 2.838, 12.165], [-7.327, 1.307, 12.23], [-0.585, 0.391, 12.267], [-8.04, 4.712, 12.364], [-10.918, 1.505, 12.778], [-4.748, 1.777, 12.939], [-10.034, 3.746, 14.252], [-5.81, 5.674, 14.257], [-0.313, 2.618, 14.265], [-2.504, 0.648, 14.294], [-3.57, 3.725, 14.317], [-8.922, 0.673, 14.332], [-6.848, 2.762, 14.34], [-12.13, 5.653, 14.422], [-1.391, 4.704, 15.491], [-4.679, 1.631, 15.542], [-11.141, 1.686, 15.55], [-7.922, 4.756, 15.626], [-0.328, 0.633, 16.762], [-2.482, 2.676, 16.764], [-3.563, 5.736, 16.767], [-5.724, 3.706, 16.772], [-12.243, 3.7, 16.772], [-8.983, 2.684, 16.782], [-10.084, 5.758, 16.785], [-6.821, 0.659, 16.788], [-7.907, 4.731, 18.597], [-1.401, 4.72, 18.589], [-11.16, 1.658, 18.599], [-4.652, 1.656, 18.609], [-7.054, 2.446, 18.618], [-0.555, 2.433, 18.604], [-10.311, 3.948, 18.612], [-3.801, 3.943, 18.606], [-5.502, 5.503, 18.609], [-12.014, 5.504, 18.611], [-8.756, 0.887, 18.619], [-2.252, 0.876, 18.602], [-10.082, 5.744, 20.441], [-3.572, 5.741, 20.438], [-6.826, 0.644, 20.442], [-0.324, 0.643, 20.441], [-8.984, 2.681, 20.445], [-2.476, 2.676, 20.438], [-5.731, 3.712, 20.444], [-12.241, 3.708, 20.441], [-11.16, 1.663, 21.679], [-4.65, 1.661, 21.675], [-7.907, 4.729, 21.686], [-1.401, 4.726, 21.684], [-8.986, 0.646, 22.924], [-2.478, 0.642, 22.925], [-12.238, 5.747, 22.928], [-5.728, 5.742, 22.925], [-10.082, 3.711, 22.928], [-3.573, 3.709, 22.923], [-0.322, 2.68, 22.93], [-6.826, 2.676, 22.925], [-11.16, 1.663, 24.778], [-4.652, 1.655, 24.76], [-1.402, 4.726, 24.776], [-7.905, 4.721, 24.755], [-10.309, 5.509, 24.755], [-3.802, 5.502, 24.759], [-0.553, 0.883, 24.764], [-7.056, 0.876, 24.751], [-8.756, 2.436, 24.759], [-2.253, 2.438, 24.756], [-12.01, 3.952, 24.761], [-5.502, 3.942, 24.756]]}, "structure_relaxed_in_r2scan": {"lattice_angstrom": [[0.0, 6.132, 0.0], [-13.008, 0.0, 0.0], [1.283, 2.786, 45.434]], "species": ["Nb", "Nb", "Nb", "Nb", "Nb", "Nb", "Nb", "Nb", "Si", "Si", "Si", "Si", "Nb", "Nb", "Nb", "Nb", "Nb", "Nb", "Nb", "Nb", "Ga", "Ga", "Sb", "Ga", "Ga", "Ga", "Sb", "Sb", "Sb", "Ga", "Ga", "Sb", "Sb", "Ga", "Ga", "Sb", "Sb", "Sb", "Ga", "Ga", "Sb", "Ga", "Ga", "Sb", "Ga", "Sb", "Sb", "Sb", "Sb", "Ga", "Ga", "Ga", "Sb", "Sb", "Sb", "Ga", "Ga", "Ga", "Sb", "Sb", "Sb", "Ga", "Ga", "Ga", "Sb", "Sb", "Sb", "Ga", "Ga", "Ga", "Sb", "Sb", "Sb", "Ga", "Ga", "Ga", "Sb", "Sb", "Sb", "Ga", "Ga", "Ga", "Ga", "Sb", "Ga", "Sb", "Sb", "Ga", "Ga", "Sb", "Ga", "Sb", "Ga", "Sb", "Sb", "Sb", "Ga", "Ga", "Sb", "Sb", "Ga", "Ga", "Nb", "Nb", "Nb", "Nb", "Nb", "Nb", "Nb", "Nb", "Si", "Si", "Si", "Si", "Nb", "Nb", "Nb", "Nb", "Nb", "Nb", "Nb", "Nb", "Nb", "Nb", "Nb", "Nb", "Si", "Si", "Si", "Si", "Si", "Si", "Si", "Si", "Nb", "Nb", "Nb", "Nb", "Nb", "Nb", "Nb", "Nb", "Si", "Si", "Si", "Si", "Nb", "Nb", "Nb", "Nb", "Nb", "Nb", "Nb", "Nb", "Nb", "Nb", "Nb", "Nb", "Si", "Si", "Si", "Si", "Si", "Si", "Si", "Si"], "cartesian_positions_angstrom": [[-7.008, 2.96, -18.859], [-4.847, 0.907, -18.837], [-11.339, 0.946, -18.846], [-8.075, 6.01, -18.858], [-10.253, 3.983, -18.837], [-0.506, 2.981, -18.817], [-1.607, 6.041, -18.81], [-3.771, 3.988, -18.854], [-12.451, 5.06, -17.671], [-9.2, 1.892, -17.653], [-2.66, 1.995, -17.63], [-5.918, 4.979, -17.56], [-3.625, 5.942, -16.529], [-8.108, 3.951, -16.41], [-11.308, 3.079, -16.399], [-7.02, 0.957, -16.433], [-0.445, 1.015, -16.382], [-4.815, 2.892, -16.348], [-10.254, 5.909, -16.347], [-1.596, 4.032, -16.254], [-9.229, 2.007, -15.024], [-2.539, 1.783, -14.848], [-12.499, 4.986, -14.496], [-5.117, 0.681, -14.515], [-11.725, 1.589, -14.334], [-6.657, 2.975, -14.285], [-8.199, 5.618, -14.246], [-3.664, 4.308, -14.117], [-2.117, 1.421, -12.114], [-4.346, 6.155, -11.965], [-13.005, 5.902, -11.936], [-6.488, 1.779, -11.826], [-10.959, 1.477, -11.802], [-8.627, 0.228, -11.733], [-2.224, 2.95, -9.89], [-4.322, 4.626, -9.782], [-8.693, 4.617, -9.744], [-0.093, 4.514, -9.719], [-10.892, 3.115, -9.724], [-6.485, 3.176, -9.612], [-2.185, 1.552, -7.613], [-0.036, 6.132, -7.6], [-4.31, 6.133, -7.588], [-10.857, 1.529, -7.59], [-8.692, 6.143, -7.577], [-6.502, 1.514, -7.566], [0.0, 4.599, -5.42], [-8.672, 4.599, -5.42], [-4.336, 4.599, -5.42], [-10.84, 3.066, -5.42], [-6.504, 3.066, -5.42], [-2.168, 3.066, -5.42], [-10.84, 1.533, -3.252], [-6.504, 1.533, -3.252], [-2.168, 1.533, -3.252], [-8.672, 0.0, -3.252], [-4.336, 0.0, -3.252], [0.0, 0.0, -3.252], [-8.672, 4.599, -1.084], [-4.336, 4.599, -1.084], [0.0, 4.599, -1.084], [-6.504, 3.066, -1.084], [-2.168, 3.066, -1.084], [-10.84, 3.066, -1.084], [-6.504, 1.533, 1.084], [-2.168, 1.533, 1.084], [-10.84, 1.533, 1.084], [-4.336, 0.0, 1.084], [0.0, 0.0, 1.084], [-8.672, 0.0, 1.084], [-4.336, 4.599, 3.252], [0.0, 4.599, 3.252], [-8.672, 4.599, 3.252], [-2.168, 3.066, 3.252], [-10.84, 3.066, 3.252], [-6.504, 3.066, 3.252], [-2.168, 1.533, 5.42], [-10.84, 1.533, 5.42], [-6.504, 1.533, 5.42], [0.0, 0.0, 5.42], [-8.672, 0.0, 5.42], [-4.336, 0.0, 5.42], [-2.194, 3.248, 7.419], [-8.728, 4.487, 7.532], [-6.545, 3.056, 7.591], [-4.393, 4.639, 7.576], [-12.983, 4.62, 7.639], [-10.853, 2.934, 7.71], [-0.088, 0.318, 9.586], [-2.238, 1.878, 9.611], [-4.261, 0.173, 9.629], [-6.61, 1.397, 9.69], [-8.602, 5.756, 9.811], [-10.692, 1.341, 9.916], [-11.932, 3.938, 12.049], [-3.877, 5.371, 12.109], [-2.154, 2.835, 12.17], [-7.311, 1.407, 12.248], [-0.544, 0.38, 12.302], [-8.009, 4.756, 12.384], [-10.875, 1.492, 12.728], [-4.72, 1.766, 12.933], [-10.02, 3.742, 14.216], [-5.763, 5.659, 14.252], [-0.289, 2.643, 14.262], [-2.49, 0.645, 14.299], [-3.57, 3.714, 14.294], [-8.902, 0.699, 14.332], [-6.772, 2.82, 14.329], [-12.076, 5.632, 14.449], [-1.388, 4.705, 15.501], [-4.658, 1.627, 15.55], [-11.125, 1.708, 15.538], [-7.9, 4.771, 15.624], [-0.31, 0.636, 16.744], [-2.477, 2.682, 16.766], [-3.55, 5.743, 16.759], [-5.714, 3.703, 16.76], [-12.236, 3.7, 16.764], [-8.981, 2.697, 16.763], [-10.07, 5.763, 16.75], [-6.8, 0.674, 16.776], [-7.894, 4.742, 18.572], [-1.392, 4.728, 18.564], [-11.15, 1.67, 18.611], [-4.645, 1.664, 18.612], [-7.042, 2.455, 18.617], [-0.541, 2.441, 18.599], [-10.294, 3.958, 18.608], [-3.789, 3.947, 18.609], [-5.496, 5.511, 18.603], [-12.005, 5.516, 18.596], [-8.755, 0.895, 18.602], [-2.249, 0.879, 18.6], [-10.068, 5.752, 20.443], [-3.56, 5.741, 20.447], [-6.822, 0.649, 20.448], [-0.317, 0.648, 20.442], [-8.982, 2.684, 20.452], [-2.47, 2.679, 20.448], [-5.728, 3.719, 20.451], [-12.241, 3.724, 20.443], [-11.159, 1.671, 21.667], [-4.644, 1.662, 21.67], [-7.903, 4.734, 21.684], [-1.395, 4.732, 21.689], [-8.99, 0.654, 22.903], [-2.476, 0.656, 22.914], [-12.231, 5.756, 22.912], [-5.726, 5.739, 22.902], [-10.076, 3.723, 22.909], [-3.566, 3.709, 22.909], [-0.311, 2.685, 22.918], [-6.814, 2.676, 22.901], [-11.151, 1.677, 24.801], [-4.646, 1.658, 24.766], [-1.39, 4.737, 24.759], [-7.9, 4.726, 24.751], [-10.299, 5.521, 24.747], [-3.789, 5.503, 24.748], [-0.537, 0.891, 24.759], [-7.047, 0.879, 24.734], [-8.754, 2.444, 24.75], [-2.247, 2.45, 24.754], [-12.009, 3.96, 24.766], [-5.501, 3.945, 24.746]]}}], "notes_on_the_results": {"notes": ["the search could add or remove atoms at the chemical potentials given, as if from a reservoir, and the interface energy includes what that gained; had the two crystals been their only source, with pure elements left over, the same cells would give 1.58 J/m², or less if those elements reacted in turn", "the calculated gap is 0.2 to 0.4 eV narrower than the measured one"]}, "run_times": ["structure search with the learned potential PET-MAD, 4 runs (92 to 206 atoms): 588 to 1,136 s each on 16 vCPUs (AMD EPYC, Intel Xeon).", "r²SCAN relaxation in our DFT code, 2 runs (92 to 166 atoms): 101 to 402 s each on 16 vCPUs (AMD EPYC).", "r²SCAN single point in our DFT code (92 atoms): 288 s on 16 vCPUs (AMD EPYC).", "r²SCAN relaxation in our DFT code (206 atoms): 358 s on 60 vCPUs (Intel Xeon).", "r²SCAN single point in our DFT code, 2 runs (166 to 206 atoms): 156 to 203 s each on 60 vCPUs (Intel Xeon)."]}